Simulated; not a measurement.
{"film": "amorphous InGaZnO₄ of low density (5.24 g/cm³)", "defect": "one added H", "method": "Plane-wave PAW DFT in VASP 6.6.1, with the potentials In_d, Ga_d_GW, Zn, O and H, at 450 eV, in a periodic amorphous cell of about 72 metal atoms, made self-consistent at the one k-point (¼, ¼, ¼). Each run begins with a rough one in PBEsol, which in a charged cell gives a BRMIX warning, as it starts from neutral atoms. Every run is a single point at a structure that r²SCAN relaxed in our DFT code, in a cell that a learned potential had quenched. A defect's structure is a minimum from a search about one site. It needn't be the lowest there, nor its charge the stable one. The cell has one defect for about 100 O, and a uniform background cancels any charge. Its O are matched to the perfect film's by the least movement, which also names any vacant site, and a distance from the defect is from the nearest of that site and its H. r²SCAN and LAK are meta-GGAs, and HSE06 is a screened hybrid. A shift is a core electron's binding energy, as XPS sees it, less its element's mean in the perfect cell. An initial-state shift has no hole, and is that of the depth of r²SCAN's 1s level, for the metals too. A shift with the hole comes from the cost in total energy of taking an electron from one atom's O 1s, In 3d, Ga 2p or Zn 2p shell and out of the cell, while the valence electrons relax, without spin, and the atoms and the other core electrons are held. That cost less the 1s level's depth is set against its mean over eight O, or two atoms of that metal, drawn at random from the perfect cell, and the difference is added to the initial-state shift. A defect's cell is aligned with the perfect one on the levels of the half of the atoms that lie furthest from the defect. The atoms described are any hydroxyl's O, the nearest metal to any H on metal and, where electrons are trapped, the nearby metal or pair of metals whose spheres gain most s electrons in r²SCAN. Beside an H, those must also match the metals that hold the electrons in our DFT code. If that leaves no O or no metal, the most changed one is added, which is that within 4 Å whose 1s level the defect moves most, up or down. In, Ga and Zn count as bonded to O within 2.65, 2.35 and 2.5 Å, and to H within 2.45, 2.2 and 2.25, and H to O within 1.3.", "film's_making": "The film is modelled by 8 cubic, periodic and stoichiometric cells of 168 atoms, with no surface and no hydrogen of their own. A learned potential cooled each from a melt, at 10 K/ps from 1,900 to 700 K, in a swollen box that it then released, which left it less dense, with wider voids. r²SCAN relaxed the cells to zero pressure, though a cube keeps a shear stress of about 1 GPa, and aged them: it put a vacancy (neutral, and +2) or a proton at each O, or a hydride beside each metal atom, relaxed, undid that and relaxed again, and kept any form that was over 0.04 eV lower with no O–O or metal–metal bond. A wider search can still find lower ones. A sputtered or ALD film isn't made so, and its structure may differ.", "known_errors": "An initial-state shift can have the wrong sign beside a defect: in our first 450 or so defects, r²SCAN's hole added 0.4 to 1.0 eV at a hydroxyl, and took 0.3 to 1.0 eV from a metal with trapped electrons, 0.2 ± 0.1 from a hydride's metal and 0.1 ± 0.2 from an O beside a vacancy. Beside a charged defect that was alone, with no free carriers, the shifts would be roughly 0.2 eV higher for each positive charge and lower for each negative one, which can be 100% of them, and that isn't added. The few drawn atoms leave the zero of the shifts with a hole unsure by about 0.04 eV, or 8% of a shift of 0.5 eV. In five defects' cells, a cutoff of 600 eV or four k-points moved r²SCAN's shifts by at most 0.01 eV, or 2% of their mean size. Between gases, such shifts were within about 5% of those of PySCF with all electrons, though each metal had only two or three gases. No larger cell was tried, and no second code has repeated a film.", "lab_check": "Against hydroxyls' measured O 1s shifts in eight crystalline hydroxides and oxyhydroxides, r²SCAN's were 14% (0.16 eV) off on average, mostly too small, which passes our bar of 25%. LAK's and HSE06's were 12% off. In amorphous InGaZnO₄, ZnGa₂O₄ and ZnAl₂O₄, seven separations of O 1s from a metal's line, less the same in that metal's own oxide, were 92% (0.23 eV) off in r²SCAN, which misses that bar, though the sources themselves scatter by 0.1 to 0.3 eV. The shifts of metal–metal bonds in GaSe and InSe had the right sign and were 33% too small, but are too few for a test. No shift at a vacancy or a hydride was checked.", "series": "XPS shifts: added H atoms in amorphous InGaZnO₄ of low density (5.24 g/cm³)", "cell": {"name": "cell 7, site 77", "atoms_with_no_defect": "In24 Ga24 Zn24 O96", "side_Å": 13.43, "film's_density_g/cm³": 5.24}, "charge": "−1", "hydrogen_is": "a hydroxyl", "atoms_within_4_Å_of_the_defect_or_described_below,_by_their_numbers_in_this_cell,_xyz_in_Å": "H 168: 0.00 0.00 0.00; O 119: -0.08 0.96 -0.07; O 77: 1.72 -0.54 -1.54; Zn 60: 0.52 1.77 1.63; O 109: -2.16 -1.33 0.43; In 17: -2.07 1.74 0.14; In 6: 1.55 1.54 -1.61; O 95: 0.83 0.16 2.59; Zn 57: 0.55 -1.87 -2.41; O 148: -2.56 0.92 -1.66; In 2: -2.62 -1.16 -1.64; O 158: -1.06 -2.68 -1.65; Zn 65: -1.22 -3.06 0.69; Ga 28: -0.35 -1.04 3.23; O 155: -1.24 2.49 1.98; O 127: 0.03 1.69 -3.05; O 114: -0.29 -2.72 2.47; Ga 46: -3.28 -0.74 1.74; Ga 36: 3.10 -1.73 -1.45; O 73: -2.14 -0.47 3.19; O 131: 2.18 2.67 1.94; In 9: 2.71 3.55 -0.14", "about_this_form": ["In r²SCAN this form's highest filled level lies over the conduction edge or within 0.3 eV of it, so in a larger cell the band may take its electrons.", "The perfect film here is a lower form of the cell, to which the search for this defect led, though the drawn atoms are the first form's.", "Its H is bonded as at charge +1, and metals nearby trap the two further electrons. Except in Ga-rich films with no In, such forms nearly always lie over their site's form at +1 in HSE06, even with the Fermi level at the conduction edge.", "The film doesn't go back once this defect is undone, so its changes include a lasting rearrangement."], "atoms": [{"line": "O 1s of atom 119", "is": "a hydroxyl's O", "neighbours_(and_how_many_O_each_metal_has)": "Zn at 1.98 Å (4 O), In at 2.15 Å (5 O), In at 2.31 Å (4 O); H at 0.967 Å", "from_the_defect_Å": 0.97, "in_the_perfect_film": "Zn at 1.91 Å (4 O), In at 2.06 Å (5 O), In at 2.29 Å (6 O), In at 2.55 Å (5 O)", "moved_from_there_Å": 1.64, "initial-state_shift_in_r²SCAN_eV": 0.6, "of_which_the_change_from_the_perfect_film_eV": 0.79, "shift_with_the_hole_eV": {"r²SCAN": 1.09, "LAK": 1.19, "HSE06": 1.06}}, {"line": "In 3d of atom 9", "is": "a metal with a share of the trapped electrons", "neighbours": "O at 2.08, 2.20, 2.25 and 2.32 Å; nearest metal In at 2.74 Å", "from_the_defect_Å": 4.47, "in_the_perfect_film": "O at 2.10, 2.11, 2.16, 2.24, 2.29 and 2.56 Å; nearest metal Zn at 3.06 Å", "moved_from_there_Å": 0.08, "s_electrons_gained_in_r²SCAN": 0.14, "initial-state_shift_in_r²SCAN_eV": -0.18, "of_which_the_change_from_the_perfect_film_eV": 0.16, "shift_with_the_hole_eV": {"r²SCAN": -0.73, "LAK": -0.74, "HSE06": -0.83}}, {"line": "In 3d of atom 6", "is": "a metal with a share of the trapped electrons", "neighbours": "O at 2.09, 2.10, 2.30 and 2.31 Å; nearest metal In at 2.74 Å", "from_the_defect_Å": 2.71, "in_the_perfect_film": "O at 2.04, 2.06, 2.10, 2.25 and 2.37 Å; nearest metal Zn at 2.72 Å", "moved_from_there_Å": 1.08, "s_electrons_gained_in_r²SCAN": 0.13, "initial-state_shift_in_r²SCAN_eV": -0.33, "of_which_the_change_from_the_perfect_film_eV": -0.12, "shift_with_the_hole_eV": {"r²SCAN": -0.91, "LAK": -0.92, "HSE06": -1.01}}], "other_atoms_within_4_Å": {"columns": "the atom (and its neighbours), its distance from the defect in Å, its initial-state shift in r²SCAN, and the change in that from the perfect film, in eV", "rows": ["O 77 (InGaZn) 2.37 -0.53 -0.15", "Zn 60 (4 O) 2.47 -0.08 -0.09", "O 109 (InGaZn) 2.57 0.00 0.20", "In 17 (5 O) 2.71 -0.13 -0.51", "O 95 (InGaZn) 2.72 -0.62 -0.23", "Zn 57 (4 O) 3.10 -0.25 -0.13", "O 148 (In3) 3.18 -0.84 -0.70", "In 2 (5 O) 3.30 0.08 -0.12", "O 158 (In2Zn2) 3.32 -0.08 0.13", "Zn 65 (5 O) 3.36 -0.02 0.21", "Ga 28 (4 O) 3.41 0.13 0.03", "O 155 (In2Zn2) 3.41 0.21 -0.14", "O 127 (In2Zn) 3.49 -0.90 -0.35", "O 114 (Ga2Zn) 3.68 0.30 0.10", "Ga 46 (4 O) 3.79 0.21 0.14", "Ga 36 (4 O) 3.84 -0.21 -0.11", "O 73 (InGa2) 3.87 0.56 0.02", "O 131 (In2GaZn) 3.96 -0.07 0.26"]}, "initial-state_shifts_in_r²SCAN_of_the_cell's_95_O_other_than_a_hydroxyl's": {"mean_change_from_the_perfect_film_of_the_10_within_4_Å_eV": -0.09, "greatest_eV": {"here": 0.94, "at_the_same_sites_in_the_perfect_film": 0.88}, "number_over_+0.8_eV": {"here": 4, "at_the_same_sites_in_the_perfect_film": 3}}, "rough_addition_to_the_shifts_beside_the_defect_if_it_were_alone,_with_no_background_or_free_carriers,_as_a_point_charge_in_the_film's_calculated_static_permittivity_eV": -0.25, "mean_seconds_for_one_hole_on_16_vCPUs,_with_the_last_two_starting_from_r²SCAN's_orbitals": {"the start in PBEsol": 270, "r²SCAN": 520, "LAK": 675, "HSE06": 2640}, "run_times": ["r²SCAN ground state, with core levels and field gradients, in VASP, 2 runs (168 to 169 atoms): 593 to 715 s each on 16 vCPUs (AMD EPYC, Intel Xeon).", "single points with a core hole in r²SCAN, then LAK, then HSE06, in VASP, 3 runs (169 atoms): 3,477 to 4,924 s each on 16 vCPUs (AMD EPYC, Intel Xeon).", "LAK ground state, with core levels and field gradients, in VASP (169 atoms): 701 s on 16 vCPUs (AMD EPYC).", "HSE06 ground state, with core levels and field gradients, in VASP (169 atoms): 2,276 s on 16 vCPUs (Intel Xeon)."]}